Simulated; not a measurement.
{"formula": "Mg2TiFeRh4", "space_group": "P4/mmm", "property": "magnetic moments under pressure", "method": {"name": "r²SCAN, from cells of slightly less and more volume with the shape and atoms relaxed, at 0 K", "program": "dft", "known_error": "In our tests of r²SCAN on three strongly magnetic metals, the net moment's fall with pressure was within 12% of the measured one in two of them, but three times too small in YFe₂, and in 29 crystals whose d ln m/d ln V was 1 or more, another meta-GGA found no magnetic order in half, and typically differed by a factor of two in the rest."}, "notes": ["The remaining notes are on the crystal's structure and ground state.", "r²SCAN puts the magnetic metals Cr, Fe and Co too low in energy beside many of their compounds, so one that has been made can seem unstable, most of all where that element is among its competing phases.", "r²SCAN can give a metal moments that are too large, or that the real one lacks, and can choose the wrong order."], "values": {"log_moment_slope_with_log_volume": 0.57, "hydrostatic_bulk_modulus_GPa": 175}, "structure": {"cell": {"a": 4.307, "c": 6.107}, "sites": [["Mg", "1a", 0, 0, 0], ["Mg", "1d", 0.5, 0.5, 0.5], ["Ti", "1b", 0, 0, 0.5], ["Fe", "1c", 0.5, 0.5, 0], ["Rh", "4i", 0, 0.5, 0.2482]], "relaxed_in": "r²SCAN", "starting_structure": "a calculated one from the Open Quantum Materials Database"}, "ground_state": {"method": "r²SCAN", "program": "dft", "energy_above_hull_meV_per_atom": 14, "magnetic_order": "ferromagnetic"}, "notes_on_the_results": {"notes": ["With 2% less and more volume (steps of 0.02 in ln V), and the shape and atoms relaxed, in the same magnetic order, the pressure changes by +3.66 and −3.33 GPa, which is a bulk modulus of 175 GPa. Each 1% of volume changes a by 0.33% and c by 0.34%.", "The integral of the spin density's size, which is 0.73 μB per atom, changes by −1.13% when squeezed and by +1.17% when stretched, so d ln m/d ln V is 0.57. The net moment changes by −0.006 and +0.006 μB per formula unit."]}, "run_times": {"this_property": ["r²SCAN relaxation in a fixed cell, 5 runs (8 atoms, 768 k-points, spin-polarised): from 11 s to 18 s (both of those: 1 step) on 16 vCPUs, summing to 72 s."]}}